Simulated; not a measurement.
{"formula": "Yb6TeO12", "space_group": "R-3", "property": "orbital make-up of the electronic states", "method": {"name": "r²SCAN, with Löwdin's projections of the states", "program": "our DFT code", "known_error": "In our tests on 61 crystals, our DFT code and VASP agreed within 0.05 eV on a centre and 1 point on a share nine times in ten, but another choice of orbitals often changes a share by 10 to 60% of itself, and typically moves a centre by 0.1 eV, or by 0.3 for an early metal's d and 0.7 for a metal's p."}, "notes": ["Our DFT code projects the states on free atoms' orbitals, made orthogonal by Löwdin's method, and our own script averages over energy, so counts and shares are approximate.", "A shell's centre is the mean energy of the middle 80% of its filled states, over all its element's atoms, and its marks are the means around their 10% and 90% points. Its count includes its share of the bonds, so a formally empty shell has one too.", "What a shell has below the lowest energy that is counted, as in the 2s bands of N, O and F, is left out, so its count can be short.", "Energies are from the valence-band top, and states are counted down to −12 eV, or −17 for Te 5s. A shell may have gaps between its marks, so its centre is a mean and needn't be a level. Weight in a distant band can pull a mark far out, and the centre too.", "The shares of the highest filled and the lowest empty state are means over any states that are degenerate with them. Those within 0.3 eV can differ, since a flatter band nearby can outweigh that state.", "The rest of the states lies in shells that aren't named, such as most elements' outer s, or in no orbital, as between the atoms. Most metals' empty p shells aren't projected on, so their neighbours' counts and shares take in part of that weight.", "The d shell of Yb is wide enough to take in part of the neighbours' states, so its weight in the filled states can be too high.", "These states are calculated without spin–orbit coupling, which would split Te 5p and Yb 4f.", "The remaining notes are on the crystal's structure and ground state.", "r²SCAN binds trivalent Yb too weakly, by about 0.6 eV for each Yb atom beyond its usual error, and divalent YbCl₂ by 0.4, in our tests against measurement. It also puts Yb's filled 4f levels too high, which narrows the gap of a compound of divalent Yb or closes it.", "Beside the open 4f shell of trivalent Ce, Eu or Yb, the gap in r²SCAN usually opens at the 4f levels, and was 4 to 8 times too narrow in our tests on five oxides.", "With spin–orbit coupling a gap in r²SCAN is usually too narrow, so it needn't be nearer the real one than the gap without.", "r²SCAN can choose the wrong magnetic order, or give one to a crystal that really has none."], "caution": "The crystal's structure or ground state is in some doubt; see the notes after the results.", "structure": {"cell": {"a": 9.625, "c": 9.191}, "sites": [["Yb", "18f", 0.0419, 0.2537, 0.6452], ["Te", "3a", 0, 0, 0], ["O", "18f", 0.0314, 0.2234, 0.4003], ["O", "18f", 0.0418, 0.188, 0.8882]], "relaxed_in": "r²SCAN", "starting_structure": "a guess, made by putting other elements into another crystal's structure, and relaxing or resizing it with learned potentials"}, "values": {"filled_shells": {"Yb 5d": {"electrons_per_atom": 1.1, "centre_eV": -3.25, "lower_mark_eV": -4.9, "upper_mark_eV": -1.7}, "Yb 4f": {"electrons_per_atom": 13.1, "centre_eV": -1.36, "lower_mark_eV": -2.6, "upper_mark_eV": -0.4}, "Te 5s": {"electrons_per_atom": 0.7, "centre_eV": -10.03, "lower_mark_eV": -10.2, "upper_mark_eV": -9.0}, "Te 5p": {"electrons_per_atom": 1.3, "centre_eV": -6.11, "lower_mark_eV": -6.4, "upper_mark_eV": -5.1}, "O 2p": {"electrons_per_atom": 4.9, "centre_eV": -2.77, "lower_mark_eV": -4.9, "upper_mark_eV": -1.1}}, "shares_within_0.3_eV_of_the_valence_band_top_percent": {"Yb 4f": 78, "O 2p": 20, "Yb 5d": 1, "the rest": 1}, "shares_within_0.3_eV_of_the_conduction_band_bottom_percent": {"Yb 4f": 89, "O 2p": 9, "Yb 5d": 1, "the rest": 1}, "shares_of_the_highest_filled_state_percent": {"Yb 4f": 67, "O 2p": 30, "Yb 5d": 1, "the rest": 1}, "shares_of_the_lowest_empty_state_percent": {"Yb 4f": 93, "O 2p": 4, "Yb 5d": 1, "the rest": 1}}, "ground_state": {"method": "r²SCAN", "program": "our DFT code", "energy_above_hull_meV_per_atom": 0, "magnetic_order": "antiferromagnetic", "kind_of_order_is_decided_in_this_method": false}, "notes_on_the_results": {"notes": ["The remaining notes are on the crystal's structure and ground state.", "The magnetic order is undecided, since the lowest states are too close to rank with confidence.", "The ground state's band edges weren't searched for again with spin–orbit coupling, so its gap with that may be too wide."]}, "run_times": {"this_property": ["Our DFT code, r²SCAN single point with density of states (38 atoms, 60 k-points, 378-point k-mesh for the density of states, spin-polarised): 10 min on 16 vCPUs (Intel Xeon)."]}}